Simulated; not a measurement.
{"formula": "KTl2TmCl6", "space_group": "R-3", "property": "refractive index and optical absorption", "method": {"name": "r²SCAN+rVV10 by independent particles, moved to HSE06's gap, without excitons, local fields, phonons or spin–orbit coupling", "program": "Our DFT code (and our DFT code for the ground state's spin–orbit coupling)", "known_error": "We have no test with 4f electrons held in the core, and in our tests on 54 other crystals with direct gaps over 1.2 eV, it missed the refractive index measured below the gap by 3% on average."}, "notes": ["If p, d or f levels of Tl form a band edge, spin–orbit coupling mixes them, which can brighten a weak or forbidden transition, though not one that parity forbids, and can shrink the spread between polarisations. The 4f electrons of Tm are held in the core, so every transition from or to them is missing, and the real crystal can absorb light below these onsets.", "The onsets share the error of HSE06's gap. In our tests on ten halides of Tl or Pb, HSE06 without spin–orbit coupling missed the measured gap by 0.3 eV on average, either way.", "In our tests on five halides of Tl or Pb, HSE06's gap with the coupling was 0.4 to 1.0 eV narrower than the measured one.", "Coordinates of k are in the reciprocal axes of the conventional cell.", "The remaining notes are on the crystal's structure and ground state.", "Tm is calculated as trivalent, with its 4f electrons held in the core, so their moment and levels are left out. Its PAW file is pslibrary's, regenerated with an added f projector that was set by agreement with VASP.", "Tm's empty 4f level may really lie below the conduction band, and narrow the gap.", "The gap in r²SCAN+rVV10 is usually too narrow, unless a real 4f level lies inside it.", "With spin–orbit coupling a gap in r²SCAN+rVV10 is usually too narrow, so it needn't be nearer the real one than the gap without."], "caution": "The crystal's structure or ground state is in some doubt; see the notes after the results.", "values": {"refractive_index_at_long_wavelengths": 1.81, "electronic_permittivity": 3.27, "refractive_index_at_589_nm": 1.85, "refractive_index_at_589_nm_by_polarisation": {"across c": 1.85, "along c": 1.84}, "birefringence_at_long_wavelengths": 0.011, "birefringence_at_589_nm": 0.012, "abbe_number": 29, "onset_of_direct_absorption_at_1_per_μm_eV": 5.21, "onset_above_band_gap_eV": 0.11, "onset_of_direct_absorption_at_10_per_μm_eV": 5.49, "direct_absorption_at_589_nm_per_μm": 0, "efficiency_of_an_ideal_solar_cell_0.5_μm_thick_by_direct_absorption_percent": 0.0}, "structure": {"cell": {"a": 7.884, "c": 17.158}, "sites": [["K", "3a", 0, 0, 0], ["Tl", "6c", 0, 0, 0.2641], ["Tm", "3b", 0, 0, 0.5], ["Cl", "18f", 0.0454, 0.286, 0.5879]], "relaxed_in": "r²SCAN+rVV10", "starting_structure": "a calculated one from the Alexandria database"}, "ground_state": {"method": "r²SCAN+rVV10", "program": "Our DFT code, and our DFT code for spin–orbit coupling", "energy_above_hull_meV_per_atom": 17, "magnetic_order_without_4f_moments": "none"}, "notes_on_the_results": {"notes": ["Every transition is moved up by 0.64 eV, which makes the least direct gap 5.09 eV, as in HSE06. That is also its band gap.", "The transition across r²SCAN+rVV10's least direct gap, at the zone-boundary point k = (0, 0, 1.5), is forbidden or nearly so: its Kane energy 2|p|²/m is under 0.01 eV. The first transition at that point whose mean Kane energy is 1 eV or more lies 0.06 eV higher.", "Some polarisation reaches 1 per μm at 5.16 eV, and at 5.31 eV all of them do, a spread of 0.15 eV. By axis, it is first reached at 5.31 eV across c and 5.16 eV along c.", "Up to 12 eV, the mean ε₂, smoothed by 0.1 eV, has peaks of 7.3 at 7.1 eV and 3.8 at 10.6 eV.", "The mean indices, the absorption, its onsets and the efficiency are from n and k averaged over the three principal polarisations, whose permittivities are the eigenvalues of the complex tensor. The electronic permittivity is the mean of those eigenvalues in the static limit, and so needn't be the mean index squared.", "Spin–orbit coupling, which is left out, narrows the least direct gap by an estimated 0.28 eV, and may move the onsets by as much. That estimate is from r²SCAN's gaps with and without the coupling, in our DFT code.", "The remaining notes are on the crystal's structure and ground state.", "The crystal's relaxation moved far from the starting structure.", "The crystal's relaxation began in space group R3 with 10 atoms in the primitive cell, and ended within 0.03 Å of the higher symmetry of space group R-3.", "The earlier builds can't add it with PAW files that hold 4f electrons in the core. The two runs' gaps are 4.18 eV with the coupling and 4.46 eV without it, and the gap that is given adds that change to the ground state's own."]}, "run_times": {"this_property": ["Our DFT code, HSE06 single point with band energies (10 atoms, 3×3×3 k-mesh, bands at 3 k-points): 73 s on 16 vCPUs (Intel Xeon).", "Our DFT code, r²SCAN+rVV10 single point with independent-particle optics (10 atoms, 4×4×4 k-mesh, 103 bands, k·p interpolation between the k-points): 70 s on 4 vCPUs (Intel Xeon).", "Our DFT code, r²SCAN+rVV10 single point with independent-particle optics (10 atoms, 4×4×4 k-mesh, 1 k-point for the optics, 32 empty bands): 36 s on 4 vCPUs (Intel Xeon).", "Together these used 27 vCPU-minutes."]}}